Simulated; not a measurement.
{"formula": "CuAuGa", "space_group": "Ama2", "property": "Bader charges", "method": {"name": "r²SCAN, with Bader's analysis of the density", "program": "our DFT code", "known_error": "In our tests on over 100 crystals, our DFT code's and VASP's mean charges of an element differed by 0.01 e in the median, and by about 0.3 e at most, in perchlorates, where our DFT code's match a calculation with all the electrons."}, "notes": ["A Bader charge is not an oxidation state: in a salt it's usually smaller, and in an alloy it also counts how the atoms share the space.", "Our own script averages the atoms' charges, and gives any maximum of the density on a bond between two like atoms of a non-metal or metalloid to those atoms.", "Electrons between the atoms, as in an electride, count as an atom's unless the density has a maximum there.", "The values leave out spin–orbit coupling."], "values": {"mean_charges_e": {"Cu": 0.17, "Au": -0.66, "Ga": 0.5}, "mean_basin_volumes_Å3": {"Cu": 12.0, "Au": 19.5, "Ga": 12.9}}, "structure": {"cell": {"a": 4.546, "b": 4.759, "c": 8.203}, "sites": [["Cu", "4b", 0.25, 0.1849, 0], ["Au", "4b", 0.25, 0.2034, 0.3286], ["Ga", "4b", 0.25, 0.1938, 0.6536]], "relaxed_in": "r²SCAN", "starting_structure": "a calculated one from the Alexandria database"}, "ground_state": {"method": "r²SCAN", "program": "our DFT code", "energy_above_hull_meV_per_atom": 52, "magnetic_order": "none"}, "run_times": {"this_property": ["Our DFT code, r²SCAN single point with Bader charges (6 atoms, 1,024 k-points): 75 s on 4 vCPUs (Intel Xeon)."]}}